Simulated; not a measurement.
{"formula": "Sr3AlSb3", "space_group": "Cmce", "property": "lattice thermal conductivity", "of": {"temperature_K": 300}, "method": {"name": "the phonons' Boltzmann equation with three-phonon, four-phonon and isotope scattering, and wave-like tunnelling between branches, on forces from r²SCAN+rVV10", "program": "The DFT code, phono3py 4.13 and FourPhonon 1.3, with our own scripts for the force constants", "known_error": "In our test of r²SCAN near 300 K on 44 crystals that are bonded in three dimensions, it lay typically 13% above single crystals' measured values and 50% above polycrystals', and one in ten was off by a factor of 2."}, "notes": ["The crystal is taken as perfectly ordered, and any mixing of its elements on one kind of site, as in a solid solution, would usually lower the conductivity, and greatly if their masses differ widely.", "The conductivity is a mean over directions, for the perfect lattice as it is at 0 K, whether or not that survives to this temperature.", "The force constants were fitted to the forces in 50 randomly displaced supercells, with Born charges found by perturbation theory with r²SCAN.", "The strongest bonds set the cubic forces' share, which says little of a loosely held atom.", "The carriers' medians are weighted by the heat that each mode carries, and that of the free path needn't be the product of the other two. These medians follow whichever modes still carry the heat, so more scattering can raise them.", "Branches are counted from the lowest at each wavevector.", "The phonons' mesh has 210 wavevectors, and a listed mode's share of the heat is that of all its equivalent wavevectors together. The modes nearest Γ also stand for the longer waves that the mesh misses, so their shares, and those of the lowest frequencies, depend on the mesh.", "Tunnelling between branches is in the conductivity, and is left out of the shares of the heat and of the medians.", "An element's sites are numbered in the order in which the structure lists them.", "Wavevectors q are in the reciprocal axes of the conventional cell.", "The values leave out spin–orbit coupling.", "The remaining notes are on the crystal's structure and ground state.", "Without spin–orbit coupling, a narrow gap in r²SCAN+rVV10 of a compound of Sb, Te, Hg or Tl can be too wide as well as too narrow.", "With spin–orbit coupling a gap in r²SCAN+rVV10 is usually too narrow, so it needn't be nearer the real one than the gap without."], "caution": "The crystal's structure or ground state is in some doubt; see the notes after the results.", "structure": {"cell": {"a": 20.419, "b": 6.906, "c": 13.525}, "sites": [["Sr", "8f", 0, 0.1888, 0.1466], ["Sr", "16g", 0.1758, 0.1968, 0.8702], ["Al", "8d", 0.4138, 0, 0], ["Sb", "8f", 0, 0.2126, 0.3929], ["Sb", "16g", 0.1605, 0.2114, 0.6223]], "relaxed_in": "r²SCAN+rVV10", "starting_structure": "a calculated one from the Materials Project"}, "values": {"conductivity_W_per_m_K": 1.5, "conductivity_by_axis_W_per_m_K": {"a": 1.4, "b": 1.5, "c": 1.8}, "isotopically_pure_conductivity_W_per_m_K": 1.5, "conductivity_in_100_nm_grains_W_per_m_K": 1.1, "conductivity_by_axis_within_one_100_nm_grain_W_per_m_K": {"a": 0.93, "b": 1.1, "c": 1.2}, "frequency_below_which_heat_is_carried_in_100_nm_grains_cm-1": {"50%": 39, "90%": 93}, "percent_of_heat_by_the_lowest_three_branches_in_100_nm_grains": 48, "lattice_thermal_diffusivity_mm2_per_s": 1.3, "isochoric_heat_capacity_MJ_per_m3_K": 1.17, "heat_carriers": {"median_free_path_nm": 31, "median_speed_km_per_s": 1.9, "median_lifetime_ps": 14, "percent_of_heat_capacity_that_carries_half_the_heat": 0.65}, "frequency_below_which_heat_is_carried_cm-1": {"50%": 31, "90%": 82}, "percent_of_heat_by_frequency_cm-1": {"0 to 20": 28, "20 to 40": 38, "40 to 60": 16, "60 to 80": 7, "80 to 100": 6, "100 to 120": 3, "over 120": 3}, "percent_of_heat_by_branch": {"1": 27, "2": 20, "3": 14, "4": 7, "5": 4, "6": 4, "7 to 84": 23}, "modes_that_carry_the_most_heat": [{"branch": 2, "at": "q = (0, 0, 1/5)", "equivalent_wavevectors": 2, "frequency_cm-1": 10, "speed_km_per_s": 2.0, "lifetime_ps": 230, "percent_of_heat": 4.1}, {"branch": 4, "at": "q = (1/3, 1/7, 1/5)", "equivalent_wavevectors": 8, "frequency_cm-1": 36, "speed_km_per_s": 3.2, "lifetime_ps": 19, "percent_of_heat": 3.5}, {"branch": 1, "at": "q = (0, 0, 1/5)", "equivalent_wavevectors": 2, "frequency_cm-1": 10, "speed_km_per_s": 1.9, "lifetime_ps": 210, "percent_of_heat": 3.4}, {"branch": 1, "at": "q = (1/3, 0, 1/5)", "equivalent_wavevectors": 4, "frequency_cm-1": 15, "speed_km_per_s": 2.0, "lifetime_ps": 81, "percent_of_heat": 2.8}, {"branch": 1, "at": "q = (1/3, 1/7, 0)", "equivalent_wavevectors": 4, "frequency_cm-1": 18, "speed_km_per_s": 2.0, "lifetime_ps": 64, "percent_of_heat": 2.8}, {"branch": 2, "at": "q = (0, 1/7, 0)", "equivalent_wavevectors": 2, "frequency_cm-1": 14, "speed_km_per_s": 2.0, "lifetime_ps": 95, "percent_of_heat": 2.7}, {"branch": 3, "at": "q = (0, 1/7, 1/5)", "equivalent_wavevectors": 4, "frequency_cm-1": 32, "speed_km_per_s": 3.5, "lifetime_ps": 19, "percent_of_heat": 2.5}, {"branch": 3, "at": "q = (1/3, 0, 1/5)", "equivalent_wavevectors": 4, "frequency_cm-1": 27, "speed_km_per_s": 3.5, "lifetime_ps": 23, "percent_of_heat": 2.5}], "heat_capacity_weighted_anharmonic_linewidth_percent_of_frequency": 1.4, "cubic_forces_at_classical_thermal_displacements_percent_of_harmonic": 20, "four_phonon_percent_of_heat_carrying_phonons_scattering": 7, "tunnelling_percent_of_conductivity": 11}, "measured": ["Measured: thermal conductivity 1.1 W/(m K) (polycrystal, 297 K, less the electrons' part)."], "ground_state": {"method": "r²SCAN+rVV10", "program": "dft", "energy_above_hull_meV_per_atom": 0, "magnetic_order": "none"}, "notes_on_the_results": {"notes": ["The conductivity would be 9% higher without four-phonon scattering, and unchanged in the relaxation-time approximation.", "Our own correction for the longest sound waves, which phono3py's mesh samples poorly, gives 14% of the conductivity.", "The grains' walls are taken to scatter every phonon. The conductivity in grains includes 0.16 W/(m K) of tunnelling, which was calculated again with the walls' scattering added to the modes' widths. The values by axis within one grain include tunnelling.", "Tunnelling isn't calculated again for the mean values without four-phonon scattering and with one isotope of each element, but is held at 0.16 W/(m K).", "By the fitted force constants, the lowest optical mode at Γ is 33 cm⁻¹, moving the atoms mostly along a, with 58% of its kinetic energy on Sb (41% on Sb2 and 17% on Sb1) and 38% on Sr (23% on Sr2 and 15% on Sr1); and the lowest mode of the waves that double the cell, at q = (0, 0, 1/2), is 22 cm⁻¹, moving the atoms mostly along a, with 56% of its kinetic energy on Sb (38% on Sb2 and 18% on Sb1) and 40% on Sr (26% on Sr2 and 14% on Sr1). Under 40 cm⁻¹ the fit can be off by tens of cm⁻¹, and can hide a weak instability. A mode can be low because its atoms are heavy, so these shares needn't show which atom is held most loosely.", "A separate calculation of its harmonic spectrum, by frozen waves, found no imaginary mode at its own wavevectors.", "The remaining notes are on the crystal's structure and ground state.", "The ground state's band edges weren't searched for again with spin–orbit coupling, so its gap with that may be too wide."]}, "run_times": {"this_property": ["Drawing of randomly displaced supercells: 2 s on 4 vCPUs (AMD EPYC).", "r²SCAN+rVV10 single point, 54 runs: from 23 s (84 atoms, 3 k-points) to 3.0 min (140 atoms, 2×2×2 k-mesh) on 16 vCPUs (AMD EPYC), summing to 48 min.", "r²SCAN DFPT permittivity and Born charges with their ground state (28 atoms, 48 k-points, further k-points of its own for the field's response): 12 s on one H100 GPU.", "phono3py and FourPhonon, phonon Boltzmann transport with three-phonon scattering and randomly sampled four-phonon processes, after a fit of force constants to given forces (28 atoms, 210 three-phonon q-points): 3.7 min on 16 vCPUs (Intel Xeon).", "Together these used 14 vCPU-hours and 12 s of an H100."]}}